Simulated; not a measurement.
{"material": "rock-salt MgO with 2 Be for Mg in 16 formula units, with its cations in a quasi-random order, as a (001) film at +2% biaxial strain", "wanted": "its permittivity, soft modes and gap, as a capacitor's dielectric", "series": ["rock-salt MgO with n times 1 Be for Mg, with its cations in a quasi-random order, as a (001) film at +2% biaxial strain: the share changes", "rock-salt MgO with 2 Be for Mg in 16 formula units, with its cations in a quasi-random order, as a (001) film under biaxial strain: the strain changes", "rock-salt MgO with 2 Be for Mg in 16 formula units, with its cations in a quasi-random order, as a (hkl) film at +2% biaxial strain: the film's plane changes"], "method": "Plane-wave PAW DFT in VASP 6.6.1 (a patched build, r10), at 0 K and without spin, in a neutral periodic cell, Mg₁₄Be₂O₁₆. It has a cutoff of 600 eV, mostly the GW potentials, a correction for Pulay stress, and 16 k-points, moved a quarter of a step off Γ. Its cations' order is the one in that cell whose pair correlations are nearest to a random alloy's. The learned potential PET-MAD searched for distortions from 33 shaken starts, and PBEsol relaxed its lowest 2 minima and went on from the lowest. As each Be can leave its site in many ways, the stress-free cell at first had three searches, of which a later one replaced the first only if PBEsol put it 3 meV per formula unit lower. Each functional relaxed the atoms and the lattice itself, and went on downhill wherever a vibration at Γ was unstable, alone or with a strain, whose stiffness was taken from the learned potential. So only distortions with this cell's period were tried. PBEsol then relaxed the cell again from the lowest minimum of at least eight more searches, each four times as long as the first and from another seed. None ended in another form of this phase that was clearly lower. Lower forms may remain. The film is a bulk cell with no surfaces, which can stretch and shear out of its plane. Its strain is counted from the stress-free cell's lattice in the same functional, with the shear that its dopants' order gives it, and is positive in tension. Force constants are by central differences: along all 93 directions in PBEsol, and along the soft and polar ones (9 in r²SCAN+rVV10 and 13 in the LDA) in the others, with PBEsol's between the rest. Optical permittivities and Born charges are by perturbation theory, which VASP doesn't have for meta-GGAs. So each permittivity that is labelled r²SCAN+rVV10 has that functional's structure and forces, but PBEsol's optical part and Born charges on that structure. For fields of 1 MV/cm, the atoms are relaxed at fixed strain under the field's forces on their zero-field Born charges, with the symmetry that the field leaves. Gaps are on a finer mesh through Γ. A hybrid's is for the r²SCAN+rVV10 structure, as PBEsol's gap there plus the hybrid's change from it on a coarse mesh. The dielectric-dependent hybrid is PBE0 with its share of exact exchange set to 1 over PBEsol's mean optical permittivity there.", "definitions": "Permittivities are relative and at fixed strain, for one domain with classical ions at 0 K, and have no part from moving walls, hopping defects or carriers. a, b and c are the conventional axes of the ideal rock-salt structure, as this cell deforms them. Where it shears them, values along a, b and c are along the three perpendicular directions that lie nearest to them. A mean is a third of the trace. A numerical range is for every force constant being 0.1 eV/Å² stiffer or softer, and a permittivity is given as over a value where a direction that carries a dipole is too flat to resolve. The permittivity between two fields is the change in electric displacement over the change in field, each applied to the relaxed cell. An axis's soft mode is the lowest transverse vibration that gives at least a tenth of the ions' permittivity along it, or else the one that gives most. Where several give about a tenth, a slight change in the forces can change which that is. Even with no strain, a film's plane can split equal vibrations, and so their share. A negative frequency is an imaginary one. A polar distortion is one that allows a polarisation which the ions on their ideal sites wouldn't, and may be only a dopant's off-centring. Shifts are from the nearest ideal sites, less the anions' mean shift. Their polarisation has no part from the electrons, and includes that of the atoms that move around a dopant or vacancy, which isn't ferroelectricity. Space groups hold within 0.012 Å, and coordinations are Hoppe's effective ones. A cell's framework is the bonds of the cations on Mg's sites, up to 1.3 times each one's mean length. The cell counts as its phase while it keeps most of the ideal framework's bonds, gains few others, and keeps roughly its shape, so it may be tilted, distorted, or rebuilt around a dopant.", "known_errors": ["Against measurements, where the first method is judged by marks that were set beforehand. In these checks alone, a cell with any polar distortion counts as having a 1/ε of 0, since none of the measured crystals is ferroelectric.", "1/ε of rock-salt oxides at room temperature, in r²SCAN+rVV10, PBEsol and the LDA: 4 values are off by a mean 20%, 32% and 29%, or with signs −18%, −32% and −27% (mark 20%). That passes.", "1/ε between undoped oxides or their axes, in r²SCAN+rVV10, PBEsol and the LDA: 20 changes are off by 23%, 24% and 26% of their mean size (mark 50%); the sign is right in 20, 20 and 20 of 20 (mark 80%). That passes. Scored again afterwards, with each polar cell's own permittivity: 20 changes are off by 24%, 26% and 26% of their mean size; the sign is right in 20, 19 and 20 of 20.", "1/ε with doping or alloying, in rutile, perovskites and MgO, where Al in rutile has only a sign, in r²SCAN+rVV10, PBEsol and the LDA: 7 changes are off by 132%, 122% and 136% of their mean size (mark 50%); the sign is right in 8, 5 and 7 of 10 (mark 80%). That misses. Scored again afterwards, with each polar cell's own permittivity: 7 changes are off by 62%, 72% and 63% of their mean size; the sign is right in 8, 6 and 7 of 10.", "Anatase's soft mode under strain, with no measurement on strained rutile, in r²SCAN+rVV10, PBEsol and the LDA: 3 changes are off by 113%, 121% and 62% of their mean size (mark 50%); the sign is right in 3, 3 and 3 of 3 (mark 100%). That misses.", "The permittivity in a field has no check against measurements for such oxides.", "Undoped oxides' soft modes at room temperature, in r²SCAN+rVV10, PBEsol and the LDA: 11 values are off by a mean 17%, 27% and 15%, or with signs −14%, −27% and −9% (mark 15%). That misses.", "Lattice constants from rutile to RuO₂, IrO₂ and SnO₂, in r²SCAN+rVV10, PBEsol and the LDA: 6 changes are off by 10%, 17% and 16% of their mean size (mark 20%); the sign is right in 6, 6 and 6 of 6 (mark 100%). That passes.", "Undoped oxides' lattice constants at room temperature, in r²SCAN+rVV10, PBEsol and the LDA: 12 values are off by a mean 0.2%, 0.3% and 1.2%, or with signs −0.2%, −0.3% and −1.2% (mark 0.5%). That passes.", "Undoped oxides' optical permittivity, which for the first method is PBEsol's on its structure, in r²SCAN+rVV10, PBEsol and the LDA: 7 values are off by a mean 15%, 16% and 15%, or with signs 15%, 16% and 15% (mark 10%). That misses.", "Undoped oxides' gaps, mostly optical ones, in HSE06, the dielectric-dependent hybrid, r²SCAN+rVV10, PBEsol and the LDA: 18 values are off by a mean 8%, 6%, 29%, 42% and 40%, or with signs −2.6%, 3.0%, −29%, −42% and −40% (mark 10%); 11 changes are off by 38%, 20%, 38%, 48% and 43% of their mean size (mark 50%); the sign is right in 10, 11, 10, 9 and 10 of 11 (mark 80%). That passes.", "Measured films of about Mg₁₃Be₃O₁₆ have a permittivity of 18 (Lee and others), nearly twice MgO's, which this method misses: r²SCAN+rVV10 gives about 9.6, against MgO's 9.5.", "A finer k-mesh moved a soft mode's force constant by up to 0.1 eV/Å² in rutile, anatase and SrTiO₃, which is about 3% of a permittivity of 100, and 30% of one of 1,000. Equivalent axes can differ by as much. Four cases were repeated whole on finer meshes, which moved their gaps by under 1%.", "In the first 63 repeats in Quantum ESPRESSO, with other potentials, PBEsol's 1/ε differed by a median 3%. Soft crystals differed more: KTaO₃'s permittivity was about 330 here and 2,500 there, and BaO's 109 and 75.", "A doped cell is one arrangement, and not an average over them. So the arrangement, and the cell's shape, can decide the sign of a change, and of a trend with the share.", "The learned potential slightly favours polar forms. Of the first 135 cells that were searched again from another seed, two ended lower, by 1 and 4 meV per formula unit. "], "static_permittivity_normal_to_the_film": {"r²SCAN+rVV10": 8.32, "PBEsol": 8.85, "LDA": 8.51}, "static_permittivity_along_a_b_c": {"r²SCAN+rVV10": [12.0, 11.2, 8.33], "PBEsol": [12.7, 12.0, 8.85], "LDA": [11.8, 11.3, 8.51]}, "mean_static_permittivity": {"r²SCAN+rVV10": 10.5, "PBEsol": 11.2, "LDA": 10.5}, "optical_permittivity_along_a_b_c": {"PBEsol on the r²SCAN+rVV10 structure": [3.23, 3.21, 3.16], "PBEsol": [3.25, 3.23, 3.18], "LDA": [3.18, 3.17, 3.12]}, "normal to the film": {"static_permittivity's_numerical_range": {"r²SCAN+rVV10": [8.28, 8.37], "PBEsol": [8.79, 8.9], "LDA": [8.46, 8.56]}, "permittivity_between_fields_of_±1_MV_per_cm": {"r²SCAN+rVV10": 8.34, "PBEsol": 8.85, "LDA": 8.5}, "polarisation_gained_in_each_field_uC_per_cm2": {"r²SCAN+rVV10": [0.65, 0.65], "PBEsol": [0.69, 0.7], "LDA": [0.66, 0.66]}, "energy_stored_in_each_field_J_per_cm3": {"r²SCAN+rVV10": [0.32, 0.33], "PBEsol": [0.35, 0.35], "LDA": [0.33, 0.33]}}, "soft_mode_along_a_b_c_per_cm": {"r²SCAN+rVV10": [378, 393, 469], "PBEsol": [375, 375, 449], "LDA": [377, 393, 486]}, "its_share_of_the_ions'_permittivity": {"r²SCAN+rVV10": [0.15, 0.21, 0.15], "PBEsol": [0.1, 0.19, 0.11], "LDA": [0.24, 0.2, 0.22]}, "the_cell's_lowest_and_highest_optical_vibration_per_cm": {"PBEsol": [183, 858]}, "gap_eV": {"r²SCAN+rVV10": 5.26, "PBEsol": 4.24, "LDA": 4.6, "HSE06": 6.19, "dielectric-dependent hybrid": 7.57}, "dielectric-dependent_hybrid's_share_of_exact_exchange": 0.313, "space_group": {"r²SCAN+rVV10": "P1, with a polar distortion", "PBEsol": "P1, with a polar distortion", "LDA": "P1, with a polar distortion"}, "a_b_c_A": {"r²SCAN+rVV10": [4.263, 4.247, 4.113], "PBEsol": [4.283, 4.268, 4.132], "LDA": [4.226, 4.218, 4.086]}, "angles_deg": {"r²SCAN+rVV10": [90.6, 89.9, 90.1], "PBEsol": [90.6, 89.9, 90.1], "LDA": [90.6, 89.9, 90.1]}, "volume_per_formula_unit_A3": {"r²SCAN+rVV10": 18.61, "PBEsol": 18.88, "LDA": 18.21}, "mean_polar_shift_of_Mg_along_a_b_c_A": {"r²SCAN+rVV10": [0.02, -0.032, 0.022], "PBEsol": [0.02, -0.034, 0.022], "LDA": [0.017, -0.032, 0.021]}, "polarisation_of_the_ions'_shifts_by_formal_charges_uC_per_cm2": {"r²SCAN+rVV10": 20.4, "PBEsol": 20.0, "LDA": 19.7}, "as_a_film": {"normal_along_a_b_c": [0.0, 0.01, 1.0], "mean_stress_in_the_plane_GPa": {"r²SCAN+rVV10": 5.0, "PBEsol": 4.5, "LDA": 5.0}, "energy_over_the_stress-free_cell_meV_per_formula_unit": {"r²SCAN+rVV10": 11.9, "PBEsol": 10.7, "LDA": 11.7}}, "what_explains_them_in_r²SCAN+rVV10": {"by_element": {"Be": {"mean_bond_A": 1.62, "shortest_bond_A": 1.586, "coordination": 3.0, "largest_shift_A": 0.84, "mean_PBEsol_born_charge_along_a_b_c_e": [1.91, 1.88, 1.92]}, "Mg": {"mean_bond_A": 2.096, "shortest_bond_A": 1.998, "coordination": 5.8, "largest_shift_A": 0.15, "mean_PBEsol_born_charge_along_a_b_c_e": [1.98, 1.98, 1.96]}, "O": {"largest_shift_A": 0.22, "mean_PBEsol_born_charge_along_a_b_c_e": [-1.97, -1.97, -1.95]}}, "framework's_bonds": {"ideal": 96, "lost": 6, "new": 0}, "valence_edge": {"over_the_mean_potential_at_the_oxygen_cores_eV": 121.51, "elements'_shares": {"O": 0.98}}, "conduction_edge": {"over_the_mean_potential_at_the_oxygen_cores_eV": 126.77, "elements'_shares": {"O": 0.5, "Mg": 0.4, "Be": 0.1}}}, "changes": {"from": "rock-salt MgO with 2 Be for Mg in 16 formula units, with its cations in a quasi-random order, as a (001) film at 0% biaxial strain", "1000 over the static permittivity normal to the film": {"r²SCAN+rVV10": 14.1, "PBEsol": 13.8, "LDA": 13.2, "methods_agree_on_the_sign": "yes"}, "1000 over the mean static permittivity": {"r²SCAN+rVV10": -7.7, "PBEsol": -7.4, "LDA": -6.6, "methods_agree_on_the_sign": "yes"}, "the permittivity between fields of ±1 MV/cm normal to the film": {"r²SCAN+rVV10": -1.11, "PBEsol": -1.25, "LDA": -1.08, "methods_agree_on_the_sign": "yes"}, "the gap, in eV": {"r²SCAN+rVV10": -0.24, "PBEsol": -0.22, "LDA": -0.25, "HSE06": -0.25, "dielectric-dependent hybrid": -0.27, "methods_agree_on_the_sign": "yes"}}, "r²SCAN+rVV10_structure": {"cell_A": [[4.263, 4.22, 4.093], [4.258, 4.269, -4.133], [-4.267, 4.273, -4.137]], "fractional_positions": {"Be": "0.2461 0.9060 0.7552; 0.2480 0.2375 0.8965", "Mg": "0.0106 0.2585 0.2466; 0.0054 0.0065 0.0040; 0.9918 0.7388 0.7579; 0.9967 0.5036 0.4895; 0.5018 0.2528 0.7413; 0.2477 0.4991 0.2425; 0.2490 0.7504 0.4937; 0.4891 0.0170 0.4871; 0.7434 0.0085 0.2511; 0.7622 0.2500 0.5116; 0.7545 0.5034 0.7590; 0.4967 0.7613 0.2504; 0.5088 0.4829 0.0179; 0.7361 0.7646 0.9979", "O": "0.0245 0.9838 0.5337; 0.0158 0.2534 0.7621; 0.9811 0.5201 0.9978; 0.4892 0.0197 0.0025; 0.2495 0.9906 0.2624; 0.5066 0.5036 0.5084; 0.9970 0.7583 0.2517; 0.2481 0.4731 0.7650; 0.2497 0.2672 0.4857; 0.5226 0.2529 0.2710; 0.7524 0.0027 0.7564; 0.4761 0.7599 0.7578; 0.2493 0.7599 0.9833; 0.7494 0.5055 0.2541; 0.7533 0.2534 0.0042; 0.7474 0.7552 0.5020"}}, "run_times": ["a search with the learned potential PET-MAD, 11 runs (32 atoms): 86 to 204 s each on 16 vCPUs (AMD EPYC).", "a search with the learned potential PET-MAD, 9 runs (32 atoms): 117 to 192 s each on 32 vCPUs (AMD EPYC, Intel Xeon).", "PBEsol relaxation in VASP, 12 runs (32 atoms): 80 to 170 s each on 32 vCPUs (AMD EPYC, Intel Xeon).", "PBEsol forces on displaced atoms in VASP, 22 runs (32 atoms): 297 to 594 s each on 32 vCPUs (AMD EPYC, Intel Xeon).", "r²SCAN+rVV10 relaxation in VASP, 2 runs (32 atoms): 678 to 794 s each on 32 vCPUs (AMD EPYC).", "PBEsol permittivity and Born charges by perturbation theory in VASP, 4 runs (32 atoms): 293 to 396 s each on 32 vCPUs (AMD EPYC, Intel Xeon).", "r²SCAN+rVV10 forces on displaced atoms in VASP, 10 runs (32 atoms): 284 to 484 s each on 32 vCPUs (AMD EPYC, Intel Xeon).", "r²SCAN+rVV10 relaxation under constant forces in VASP, 4 runs (32 atoms): 382 to 590 s each on 32 vCPUs (AMD EPYC).", "PBEsol relaxation under constant forces in VASP, 4 runs (32 atoms): 95 to 126 s each on 32 vCPUs (AMD EPYC, Intel Xeon).", "LDA relaxation in VASP, 2 runs (32 atoms): 90 to 135 s each on 32 vCPUs (AMD EPYC).", "LDA forces on displaced atoms in VASP, 10 runs (32 atoms): 53 to 347 s each on 32 vCPUs (AMD EPYC, Intel Xeon).", "LDA permittivity and Born charges by perturbation theory in VASP, 2 runs (32 atoms): 261 to 284 s each on 32 vCPUs (AMD EPYC).", "LDA relaxation under constant forces in VASP, 4 runs (32 atoms): 84 to 106 s each on 32 vCPUs (AMD EPYC, Intel Xeon).", "r²SCAN+rVV10 levels on a fine mesh in VASP (32 atoms): 239 s on 32 vCPUs (AMD EPYC).", "PBEsol levels on a fine mesh in VASP, 3 runs (32 atoms): 96 to 129 s each on 32 vCPUs (AMD EPYC).", "LDA levels on a fine mesh in VASP (32 atoms): 109 s on 32 vCPUs (AMD EPYC).", "HSE06 single point in VASP, 2 runs (32 atoms): 399 to 456 s each on 32 vCPUs (AMD EPYC).", "dielectric-dependent hybrid single point in VASP (32 atoms): 533 s on 32 vCPUs (AMD EPYC)."]}